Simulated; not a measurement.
{"series": "CH₃ on the dangling bonds in a stack of SiO₂ on the polar faces of 4H-SiC", "what_changes": "the site", "about": "These values are gathered from the members' own records, and the series may have further members that aren't given here. A pair of members is compared in the methods that have both. The methods disagree on it if two put it in opposite orders, each by more than any stated margin, and it's otherwise too close to tell if one is within that margin. Signs are counted likewise. A percentage is null where the mean size is within the margin. Agreement between methods doesn't show that they're right.", "quantities": [{"quantity": "the binding energy against the free atoms or radicals, in eV, with the Fermi level at mid-gap in 4H-SiC", "methods_and_checks": ["Plane-wave PAW DFT, with waves that fade out about a cutoff of 510 eV and end at 561, the one k-point (¼, ¼, ¼) and 0.01 eV of Gaussian smearing. The meta-GGA r²SCAN and the screened hybrid HSE06 each relaxed all the atoms, at a fixed lattice. The learned potential PET-MAD proposed the forms. Each defect is in its lowest held charge, and a group such as OH is whole unless a note says otherwise. A layer's band edges are calculated apart, in the same functional on a k-mesh, and lined up by the potential at its inner atoms. They are the bulk material's, and lack a thin layer's confinement, though a monolayer's are those of the lone sheet. A crystal's have r²SCAN's shift from spin–orbit coupling, which nothing else has, and a glass's lie in the tails of its bands. Against 10 measured activation energies of H₂'s reaction with dangling bonds and of the H's loss, with zero-point terms, HSE06 was 0.35 eV off on average (16% of their size). That missed our marks, but beat predicting no change between like cases. The others' mean misses were: HISS 0.36 eV (17%), r²SCAN 0.39 eV (18%). At the Si and Ge of a channel, its barriers counted from H₂ in the gas were on average 0.33 eV too low (21%), and its energies to free an H atom 0.48 eV too high (18%). Some of the measured barriers count from H₂ dissolved in the oxide, which could move that first error by 0.1 eV (6%) either way. Those are all in Si, SiGe, SiC or SiO₂, and no other material's, passivant's or step's energy was checked. r²SCAN's anharmonic X–H stretches were on average 2.6% from 12 measured ones, some of them on free surfaces. That failed our check, as it did no better between like cases than predicting no change. Against 10 measured levels of dangling bonds at Si and SiC under SiO₂, HSE06 was 0.58 eV off on average (28% of the gap). That failed our check, as it did no better between like cases than predicting no change. On Si its +1/0 levels were on average 0.31 eV too low (28%), and its 0/−1 levels 0.13 eV too high (12%). On SiC those of a C adatom over a second-layer C, which may not be the measured centre, were 2.01 eV too high (62%). On the hollow site, which was tried afterwards, its +1/0 level was 0.43 eV too low (13%), and its 0/−1 level 0.92 eV too high (28%). Against 46 measured levels of main-group defects in bulk crystals, placed in the middle of such stacks' channels, HSE06 gave a value for 43, and was 0.13 eV off on average (7% of the gap). That missed our marks, but beat predicting no change between like cases. Against 24 measured levels of transition metals placed likewise, HSE06 was 0.18 eV off on average (13% of the gap). That passed our check. Against 9 measured levels in insulators, which are less surely assigned, HSE06 gave a value for 7, and was 0.54 eV off on average (8% of the insulator's calculated gap), mostly too low. That missed our marks, but beat predicting no change between like cases. Against 36 measured valence offsets at insulators, HSE06 was 0.73 eV off on average (36% of their size), mostly too low. That missed our marks, but beat predicting no change between like cases. HSE06's isotropic hyperfine couplings were a median of 22% from 9 measured ones. That missed our marks, but beat predicting no change between like cases. For SiO₂ on the polar faces of 4H-SiC, the HSE06 barrier for holes from 4H-SiC into amorphous SiO₂, at its (0001) face, is 0.64 eV (23%) under the median of 4 laboratories' measurements, which span 1.1 eV. For SiO₂ on the polar faces of 4H-SiC, the HSE06 barrier for electrons from the valence edge of 4H-SiC into amorphous SiO₂, at its (0001) face, is 0.72 eV (12%) under one laboratory's measurement."], "members": [{"member": "a dangling bond on C, backed by three Si, at H187, 0.9 Å into the 4H-SiC from interface 2, the C face, (000-1), of 4H-SiC under SiO₂", "note": "The stack was built round an H atom at this site, so a larger passivant may have less room than one that was there as the insulator grew.", "HSE06": 2.35, "HISS": 2.38, "r²SCAN": 2.27}, {"member": "a dangling bond on O, backed by one Si, at H191, 3.3 Å into the amorphous SiO₂ from interface 1, the Si face, (0001), of 4H-SiC under SiO₂", "note": "At mid-gap HSE06 has the charge −1 when bare, and 0 with the passivant. The stack was built round an H atom at this site, so a larger passivant may have less room than one that was there as the insulator grew. ", "HSE06": 2.72, "HISS": 2.99, "r²SCAN": 2.45}, {"member": "a dangling bond on Si, backed by three C, at H183, 0.8 Å into the 4H-SiC from interface 1, the Si face, (0001), of 4H-SiC under SiO₂", "note": "At mid-gap HSE06 has the charge +1 when bare, and 0 with the passivant. The stack was built round an H atom at this site, so a larger passivant may have less room than one that was there as the insulator grew.", "HSE06": 1.42, "HISS": 1.5, "r²SCAN": 1.58}, {"member": "a dangling bond on Si, backed by three O, at H189, 4.6 Å into the amorphous SiO₂ from interface 1, the Si face, (0001), of 4H-SiC under SiO₂", "note": "At mid-gap HSE06 has the charge +1 when bare, and 0 with the passivant. The stack was built round an H atom at this site, so a larger passivant may have less room than one that was there as the insulator grew.", "HSE06": 3.41, "HISS": 3.39, "r²SCAN": 3.7}], "agreement": {"margin": 0.05, "all methods": {"on_each_member's_sign": {"agree": 4, "disagree": 0}, "on_each_pair's_order": {"agree": 6, "disagree": 0}}, "HISS against HSE06": {"on_each_member's_sign": {"agree": 4, "disagree": 0}, "on_each_pair's_order": {"agree": 6, "disagree": 0}, "mean_difference": 0.09, "mean_absolute_difference_as_percent_of_the_mean_size": 4.0, "mean_absolute_difference_in_changes_between_members_as_percent_of_their_mean_size": 14.5}, "r²SCAN against HSE06": {"on_each_member's_sign": {"agree": 4, "disagree": 0}, "on_each_pair's_order": {"agree": 6, "disagree": 0}, "mean_difference": 0.025, "mean_absolute_difference_as_percent_of_the_mean_size": 8.1, "mean_absolute_difference_in_changes_between_members_as_percent_of_their_mean_size": 30.3}}}, {"quantity": "the energy that passivation takes up, in eV, with atoms exchanged with their elements and the Fermi level at mid-gap in 4H-SiC", "methods_and_checks": ["Plane-wave PAW DFT, with waves that fade out about a cutoff of 510 eV and end at 561, the one k-point (¼, ¼, ¼) and 0.01 eV of Gaussian smearing. The meta-GGA r²SCAN and the screened hybrid HSE06 each relaxed all the atoms, at a fixed lattice. The learned potential PET-MAD proposed the forms. Each defect is in its lowest held charge, and a group such as OH is whole unless a note says otherwise. A layer's band edges are calculated apart, in the same functional on a k-mesh, and lined up by the potential at its inner atoms. They are the bulk material's, and lack a thin layer's confinement, though a monolayer's are those of the lone sheet. A crystal's have r²SCAN's shift from spin–orbit coupling, which nothing else has, and a glass's lie in the tails of its bands. Against 10 measured activation energies of H₂'s reaction with dangling bonds and of the H's loss, with zero-point terms, HSE06 was 0.35 eV off on average (16% of their size). That missed our marks, but beat predicting no change between like cases. The others' mean misses were: HISS 0.36 eV (17%), r²SCAN 0.39 eV (18%). At the Si and Ge of a channel, its barriers counted from H₂ in the gas were on average 0.33 eV too low (21%), and its energies to free an H atom 0.48 eV too high (18%). Some of the measured barriers count from H₂ dissolved in the oxide, which could move that first error by 0.1 eV (6%) either way. Those are all in Si, SiGe, SiC or SiO₂, and no other material's, passivant's or step's energy was checked. r²SCAN's anharmonic X–H stretches were on average 2.6% from 12 measured ones, some of them on free surfaces. That failed our check, as it did no better between like cases than predicting no change. Against 10 measured levels of dangling bonds at Si and SiC under SiO₂, HSE06 was 0.58 eV off on average (28% of the gap). That failed our check, as it did no better between like cases than predicting no change. On Si its +1/0 levels were on average 0.31 eV too low (28%), and its 0/−1 levels 0.13 eV too high (12%). On SiC those of a C adatom over a second-layer C, which may not be the measured centre, were 2.01 eV too high (62%). On the hollow site, which was tried afterwards, its +1/0 level was 0.43 eV too low (13%), and its 0/−1 level 0.92 eV too high (28%). Against 46 measured levels of main-group defects in bulk crystals, placed in the middle of such stacks' channels, HSE06 gave a value for 43, and was 0.13 eV off on average (7% of the gap). That missed our marks, but beat predicting no change between like cases. Against 24 measured levels of transition metals placed likewise, HSE06 was 0.18 eV off on average (13% of the gap). That passed our check. Against 9 measured levels in insulators, which are less surely assigned, HSE06 gave a value for 7, and was 0.54 eV off on average (8% of the insulator's calculated gap), mostly too low. That missed our marks, but beat predicting no change between like cases. Against 36 measured valence offsets at insulators, HSE06 was 0.73 eV off on average (36% of their size), mostly too low. That missed our marks, but beat predicting no change between like cases. HSE06's isotropic hyperfine couplings were a median of 22% from 9 measured ones. That missed our marks, but beat predicting no change between like cases. For SiO₂ on the polar faces of 4H-SiC, the HSE06 barrier for holes from 4H-SiC into amorphous SiO₂, at its (0001) face, is 0.64 eV (23%) under the median of 4 laboratories' measurements, which span 1.1 eV. For SiO₂ on the polar faces of 4H-SiC, the HSE06 barrier for electrons from the valence edge of 4H-SiC into amorphous SiO₂, at its (0001) face, is 0.72 eV (12%) under one laboratory's measurement."], "members": [{"member": "a dangling bond on C, backed by three Si, at H187, 0.9 Å into the 4H-SiC from interface 2, the C face, (000-1), of 4H-SiC under SiO₂", "note": "The stack was built round an H atom at this site, so a larger passivant may have less room than one that was there as the insulator grew.", "HSE06": -1.24, "HISS": -1.38, "r²SCAN": -1.16}, {"member": "a dangling bond on O, backed by one Si, at H191, 3.3 Å into the amorphous SiO₂ from interface 1, the Si face, (0001), of 4H-SiC under SiO₂", "note": "At mid-gap HSE06 has the charge −1 when bare, and 0 with the passivant. The stack was built round an H atom at this site, so a larger passivant may have less room than one that was there as the insulator grew. ", "HSE06": -1.61, "HISS": -2.0, "r²SCAN": -1.35}, {"member": "a dangling bond on Si, backed by three C, at H183, 0.8 Å into the 4H-SiC from interface 1, the Si face, (0001), of 4H-SiC under SiO₂", "note": "At mid-gap HSE06 has the charge +1 when bare, and 0 with the passivant. The stack was built round an H atom at this site, so a larger passivant may have less room than one that was there as the insulator grew.", "HSE06": -0.31, "HISS": -0.51, "r²SCAN": -0.47}, {"member": "a dangling bond on Si, backed by three O, at H189, 4.6 Å into the amorphous SiO₂ from interface 1, the Si face, (0001), of 4H-SiC under SiO₂", "note": "At mid-gap HSE06 has the charge +1 when bare, and 0 with the passivant. The stack was built round an H atom at this site, so a larger passivant may have less room than one that was there as the insulator grew.", "HSE06": -2.3, "HISS": -2.39, "r²SCAN": -2.6}], "agreement": {"margin": 0.05, "all methods": {"on_each_member's_sign": {"agree": 4, "disagree": 0}, "on_each_pair's_order": {"agree": 6, "disagree": 0}}, "HISS against HSE06": {"on_each_member's_sign": {"agree": 4, "disagree": 0}, "on_each_pair's_order": {"agree": 6, "disagree": 0}, "mean_difference": -0.205, "mean_absolute_difference_as_percent_of_the_mean_size": 15.0, "mean_absolute_difference_in_changes_between_members_as_percent_of_their_mean_size": 15.1}, "r²SCAN against HSE06": {"on_each_member's_sign": {"agree": 4, "disagree": 0}, "on_each_pair's_order": {"agree": 6, "disagree": 0}, "mean_difference": -0.03, "mean_absolute_difference_as_percent_of_the_mean_size": 14.7, "mean_absolute_difference_in_changes_between_members_as_percent_of_their_mean_size": 30.3}}}]}